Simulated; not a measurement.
{"formula": "GeS", "space_group": "Pnma", "property": "relaxed structure and ground state", "method": {"name": "PBE", "program": "VASP 6.6.1", "in_general": "The crystal is relaxed with density functional theory in VASP, a plane-wave PAW code, using PBE, a GGA functional, with spin. DFT starts from a learned potential's guess (PET-MAD or PET-OMat) where that lies near the starting structure, and from the starting structure too where the guess goes far. A few collinear magnetic orders are tried wherever a moment survives, and the relaxation keeps the starting symmetry unless such an order lowers it. All this is at 0 K, for perfectly ordered crystals, without zero-point energy, spin–orbit coupling, a Hubbard U or long-range dispersion forces. VASP gives the energies, forces and stresses, and our own optimiser moves the atoms and the cell, with the stress corrected for the finite cutoff."}, "values": {"volume_Å3_per_atom": 22.09, "density_g_per_cm3": 3.93, "formation_energy_eV_per_atom": -0.262, "band_gap_eV": 1.24, "least_direct_gap_eV": 1.24, "magnetic_order": "none"}, "structure": {"cell": {"a": 10.791, "b": 3.664, "c": 4.47}, "sites": [["Ge", "4c", 0.126, 0.25, 0.1357], ["S", "4c", 0.347, 0.25, 0.9971]], "relaxed_in": "PBE", "starting_structure": "a measured one from the Crystallography Open Database", "before_relaxation": {"space_group": "Pnma", "cell": {"a": 10.47, "b": 3.641, "c": 4.297}, "sites": [["Ge", "4c", 0.122, 0.25, 0.127], ["S", "4c", 0.3491, 0.25, 0.9989]]}}, "measured": ["Measured at an unlisted temperature: a = 10.470 Å, b = 3.641 Å and c = 4.297 Å (Bissert and Hesse, Acta Crystallographica B 34, 1322, 1978; COD 2107064). The relaxed volume is 7.9% larger. In the measured cell, the relaxed fractional coordinates put every atom within 0.06 Å of its measured place."], "notes_on_the_results": {"notes": ["Relaxed GeS: space group Pnma, 8 atoms in the primitive cell, 22.09 Å³ per atom, 3.93 g/cm³", "Neighbours: Ge has 3 S at 2.46 Å [GeS₃ trigonal pyramid]. S has 3 Ge at 2.46 Å. The shortest Ge–Ge distance is 3.50 Å.", "The strongest bonds, judged by their lengths, form layers, and the shortest contact between those is Ge–S at 3.43 Å.", "Formation energy: −0.262 eV per atom, from Ge (space group Fd-3m) and orthorhombic S₈ (space group Fddd).", "Magnetism: no moments survive from a start with parallel spins.", "Band gap (PBE): 1.24 eV, direct, at Γ."]}, "run_times": {"this_calculation": ["VASP, PBE single point (8 atoms, 24 k-points, spin-polarised, light settings): 31 s on 16 vCPUs (AMD EPYC).", "The learned potential PET-OMat, finite-difference Hessian to precondition DFT's relaxation, 2 runs (8 atoms): 8 to 10 s each on 4 vCPUs.", "VASP, PBE relaxation, 2 runs (8 atoms): 63 s (24 k-points, 5 steps) and 72 s (120 k-points, 4 steps) on 16 vCPUs.", "VASP, PBE single point with band energies (8 atoms, 60 k-points, bands at 144 k-points): 83 s on 16 vCPUs (AMD EPYC).", "Together these used 68 vCPU-minutes."]}}